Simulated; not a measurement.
{"material": "amorphous Ge₂₇Sb₁₉Se₅₄", "family": "infrared chalcogenide glasses", "design": {"base": "Se", "second": "Ge", "second_percent": 27, "third": "Sb", "third_percent": 19, "fourth": null, "fourth_percent": 0}, "nominal_atomic_percent": {"Ge": 27.0, "Sb": 19.0, "Se": 54.0}, "method": "One cell of this glass, which learned potentials quenched from the melt and DFT then relaxed. One cell's values scatter about the glass's. The melts were cooled under a load, which was chosen to bring six trial glasses near their measured densities. So fast a quench leaves more disorder than a real glass has, and the composition may really crystallise or unmix. VASP then calculated the cells in r²SCAN+rVV10 at one k-point, without spin. A cell counts as relaxed if no force is over 0.15 eV/Å. A learned potential proposes how the ions follow a strain or a field, and directions in which it slides are pinned. That can leave one cell's modulus a fifth too high. The moduli are Voigt's averages, an upper bound. Neighbours are counted within 0.4 Å of the sum of their covalent radii but not across four-membered rings, and their means are over the atoms. The mean bond length averages each kind of bond's median. The formation energy is from the elements' crystals and molecules, whose runs had their own cutoff and k-meshes, with no correction. The electrons' responses are plain r²SCAN's. The spectrum is of independent electrons on a finer mesh, with the empty bands raised by HSE06's shift. Tauc's line is fitted where α is 100,000 to 400,000 per cm. The index is at 1550 nm, from that spectrum alone. The index leaves out the defects' absorption, below the Tauc gap or under 0.25 eV in r²SCAN. A nearly gapless cell's index can be a fifth from the others'.", "check_against_measurements": {"summary": "Against measurements on chalcogenide films and glasses, this method's mean error, and its root-mean-square error in a change, were: density 3% low and 4% (32 cases, and 1 with no value); Young's modulus 14% low and 20% (32 cases); index 7% high and 11% (18 cases); dielectric constant κ 4% high and 24% (8 cases, and 2 with no value); Tauc gap 22% low and 29% (27 cases). Over amorphous materials of all sorts, they were 1% high and 2% for 50 bond lengths, and 1% high and 13% for 53 coordination numbers. Between like materials the Tauc gap did no better than predicting no change. There were too few cases to judge dielectric constant κ. No formation energy or thermal conductivity was compared.", "properties": {"density": {"bar": "met", "least_change_taken_as_resolved": "10%"}, "Young's modulus": {"bar": "missed, with an error in a change of 20%, against a bar of 13% and 44% for predicting no change", "least_change_taken_as_resolved": "22%"}, "refractive index": {"bar": "missed, with an error in a change of 11%, against a bar of 3.5% and 22% for predicting no change", "least_change_taken_as_resolved": "13%"}, "mean bond length": {"bar": "missed, with an error in a change of 2.7% among films, against a bar of 2% and 22% for predicting no change", "least_change_taken_as_resolved": "4%"}, "mean coordination number": {"bar": "missed, with an error in a change of 13% (15% among films), against a bar of 10% and 69% for predicting no change", "least_change_taken_as_resolved": "17%"}}, "failed": {"Tauc gap, between like materials": "an error in a change of 29%, against a bar of 9% and 24% for predicting no change"}}, "atoms_in_the_cell": {"Ge": 26, "Sb": 18, "Se": 52}, "density_g_per_cm3": 4.925, "youngs_modulus_gpa": 21.149, "mean_coordination": 2.792, "mean_bond_length_angstrom": 2.534, "formation_energy_ev_per_atom": -0.157, "static_dielectric_constant": 19.916, "refractive_index": 3.317, "tauc_gap_ev": 1.179, "bulk_modulus_gpa": 18.029, "shear_modulus_gpa": 8.106, "electronic_dielectric_constant": 10.356, "hse06_gap_between_levels_at_gamma_ev": 1.155, "failures": [], "structure_from_the_learned_potential": {"cubic_cell_side_angstrom": 13.96, "positions_angstrom": {"Ge": [[1.201, 4.121, 6.43], [10.998, 7.185, 9.161], [11.932, 10.293, 7.649], [12.265, 11.795, 4.185], [6.026, 8.243, 0.542], [13.236, 8.055, 0.292], [11.459, 8.478, 4.72], [3.824, 6.548, 12.235], [6.562, 10.726, 3.661], [3.097, 6.717, 8.144], [13.767, 0.031, 9.857], [12.681, 7.909, 10.816], [7.049, 12.054, 9.612], [8.193, 5.135, 9.21], [11.763, 5.969, 7.061], [8.169, 11.179, 13.584], [5.971, 8.359, 10.473], [8.169, 1.533, 9.225], [4.793, 4.838, 8.272], [1.849, 0.013, 12.791], [3.469, 3.118, 13.411], [10.129, 12.435, 11.325], [12.785, 7.89, 2.71], [7.25, 13.3, 6.449], [6.364, 4.186, 1.516], [1.29, 11.038, 11.07]], "Sb": [[4.307, 10.979, 13.66], [1.275, 10.713, 2.757], [0.21, 2.713, 2.968], [4.461, 7.509, 4.433], [11.96, 3.33, 13.863], [11.881, 3.341, 10.148], [2.775, 7.357, 0.666], [4.052, 3.274, 4.897], [0.179, 0.189, 5.864], [3.569, 0.173, 10.697], [10.57, 1.879, 7.987], [6.602, 0.836, 2.916], [3.037, 8.908, 6.552], [10.271, 4.675, 4.004], [5.736, 9.838, 7.266], [9.687, 6.379, 1.835], [0.482, 5.708, 13.868], [7.424, 2.7, 13.435]], "Se": [[1.512, 0.571, 3.624], [6.315, 12.456, 0.408], [11.98, 13.406, 8.548], [2.705, 12.802, 0.706], [6.552, 6.804, 8.547], [0.323, 6.173, 11.334], [9.606, 6.105, 10.783], [5.006, 1.348, 13.282], [9.646, 4.609, 13.917], [0.815, 5.715, 8.132], [11.858, 1.791, 1.994], [8.342, 10.486, 11.249], [13.004, 8.208, 6.504], [3.352, 7.993, 10.306], [0.34, 2.306, 9.823], [8.444, 13.927, 4.497], [12.802, 11.283, 1.949], [7.929, 13.947, 11.077], [6.316, 1.114, 7.706], [5.489, 5.189, 5.908], [13.798, 9.666, 9.584], [13.669, 12.978, 12.106], [12.57, 5.476, 2.883], [4.532, 11.773, 11.138], [13.226, 2.953, 5.6], [1.76, 12.794, 9.116], [9.188, 4.253, 7.291], [10.18, 12.324, 13.811], [1.045, 8.196, 3.527], [1.208, 9.506, 0.014], [3.928, 4.435, 1.407], [8.437, 0.99, 1.117], [10.964, 1.765, 12.026], [2.853, 2.578, 7.155], [4.435, 9.843, 2.827], [5.306, 12.012, 5.766], [7.03, 3.387, 10.281], [8.263, 9.232, 0.942], [0.319, 11.353, 5.404], [11.553, 8.732, 12.766], [6.815, 8.593, 5.181], [2.119, 5.01, 4.419], [6.927, 6.468, 2.168], [11.762, 0.039, 4.799], [10.341, 10.547, 4.829], [1.281, 2.141, 13.767], [3.31, 4.358, 11.396], [7.034, 3.314, 3.634], [9.852, 6.861, 5.503], [9.928, 9.202, 8.571], [6.268, 6.638, 12.336], [8.836, 12.217, 7.745]]}}, "structure_relaxed_by_dft": {"cubic_cell_side_angstrom": 14.027, "positions_angstrom": {"Ge": [[1.182, 4.101, 6.479], [11.098, 7.136, 9.167], [12.047, 10.276, 7.705], [12.386, 11.801, 4.194], [6.236, 8.195, 0.359], [13.203, 8.613, 0.169], [11.458, 8.438, 4.701], [4.006, 6.519, 12.371], [6.484, 10.965, 3.781], [3.023, 6.531, 8.233], [13.836, 13.973, 10.079], [12.74, 7.867, 10.843], [6.851, 12.2, 9.636], [8.233, 5.061, 9.327], [11.827, 5.932, 7.081], [8.326, 11.195, 13.557], [5.828, 8.548, 9.887], [8.25, 1.464, 9.241], [4.911, 4.761, 8.135], [2.057, 14.026, 12.966], [3.558, 3.114, 13.603], [10.094, 11.911, 10.969], [12.58, 7.947, 2.524], [7.251, 13.377, 6.239], [6.351, 4.31, 1.678], [1.503, 10.975, 11.096]], "Sb": [[4.533, 10.936, 0.105], [1.29, 10.827, 2.502], [0.201, 2.77, 3.061], [4.31, 7.648, 4.602], [12.014, 3.551, 0.097], [12.03, 3.395, 10.307], [2.815, 7.498, 0.659], [3.924, 3.462, 4.673], [0.341, 0.052, 5.863], [3.634, 0.057, 10.748], [10.647, 1.933, 8.134], [6.879, 0.705, 2.743], [2.657, 8.694, 6.705], [10.24, 4.641, 4.166], [5.044, 10.041, 7.615], [9.613, 6.438, 2.071], [0.375, 6.084, 0.035], [7.465, 3.002, 13.574]], "Se": [[1.525, 0.572, 3.604], [6.667, 12.539, 0.544], [11.938, 13.41, 8.919], [3.028, 13.019, 0.856], [6.696, 6.674, 8.409], [0.324, 6.202, 11.481], [9.722, 6.053, 10.843], [5.203, 1.431, 13.559], [9.734, 4.896, 0.013], [0.731, 5.48, 8.336], [11.901, 1.895, 2.138], [7.941, 10.437, 11.268], [13.057, 8.136, 6.469], [3.405, 7.854, 10.345], [0.364, 2.221, 9.987], [8.715, 0.035, 4.467], [12.765, 11.449, 1.902], [8.206, 13.89, 11.006], [6.471, 1.107, 7.654], [5.439, 5.358, 5.75], [13.806, 9.691, 9.643], [14.004, 12.914, 12.339], [12.469, 5.479, 2.956], [4.401, 11.739, 11.37], [13.317, 2.898, 5.641], [1.786, 12.874, 9.177], [9.218, 4.154, 7.377], [10.38, 12.27, 13.454], [0.886, 8.302, 3.242], [1.869, 9.832, 13.855], [3.9, 4.562, 1.469], [8.735, 1.313, 1.006], [11.1, 1.929, 12.248], [2.968, 2.632, 7.029], [4.326, 10.186, 2.808], [5.269, 12.703, 5.128], [7.062, 3.254, 10.342], [8.513, 9.128, 0.682], [0.43, 11.356, 5.332], [11.342, 8.483, 12.635], [6.42, 8.969, 5.61], [1.955, 5.282, 4.562], [6.894, 6.591, 2.334], [11.92, 13.976, 4.991], [10.462, 10.588, 4.926], [1.382, 2.132, 13.898], [3.369, 4.338, 11.578], [6.971, 3.205, 3.715], [9.82, 6.852, 5.602], [10.029, 9.164, 8.585], [6.389, 6.458, 12.569], [8.459, 11.871, 7.57]]}}, "run_times": ["melt and quench on a learned NEP in LAMMPS, and an anneal on PET-MAD-S 1.6, 6 runs (96 to 104 atoms): 1,115 to 1,565 s each on 4 vCPUs (AMD EPYC).", "r²SCAN+rVV10 relaxation in VASP, 6 runs (96 to 104 atoms): 1,011 to 1,736 s each on 16 vCPUs (AMD EPYC).", "r²SCAN response to a field in VASP, with no result: 6,461 s on 16 vCPUs (AMD EPYC).", "r²SCAN+rVV10 elastic constants in VASP, 6 runs (96 to 104 atoms): 930 to 2,660 s each on 16 vCPUs (AMD EPYC).", "HSE06 levels in VASP, 4 runs (96 to 104 atoms): 178 to 525 s each on 16 vCPUs (AMD EPYC).", "r²SCAN optical spectrum in VASP, 4 runs (96 to 104 atoms): 549 to 644 s each on 16 vCPUs (AMD EPYC).", "r²SCAN response to a field in VASP, 3 runs (96 to 104 atoms): 2,567 to 5,834 s each on 16 vCPUs (AMD EPYC).", "r²SCAN+rVV10 force constants in VASP, 3 runs (96 to 104 atoms): 473 to 909 s each on 16 vCPUs (AMD EPYC, Intel Xeon)."]}